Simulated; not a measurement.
{"formula": "ThNH", "space_group": "F-43m", "property": "effective masses", "method": {"name": "r²SCAN without spin–orbit coupling or phonons, as the bare bands' conductivity masses, averaged over each edge's carriers at 300 K", "program": "The DFT code and BoltzTraP2 26.3.1", "known_error": "We have no test on the bands of thorium, whose masses depend strongly on the functional."}, "notes": ["The distance to the next band is the least at one k-point, among the states within 0.1 eV of the edge.", "In reality an actinide's 5f bands are much changed by spin–orbit coupling and by correlation, which are left out, so the figures for any edge that is made of them are only a rough guide.", "Coordinates of k are in the reciprocal axes of the conventional cell.", "The remaining notes are on the crystal's structure and ground state.", "The gap in r²SCAN is typically 20 to 30% too narrow, by our tests.", "With spin–orbit coupling a gap in r²SCAN is usually too narrow, so it needn't be nearer the real one than the gap without."], "structure": {"cell": {"a": 5.597}, "sites": [["Th", "4a", 0, 0, 0], ["N", "4c", 0.25, 0.25, 0.25], ["H", "4d", 0.75, 0.75, 0.75]], "relaxed_in": "r²SCAN", "starting_structure": "a calculated one from the Open Quantum Materials Database"}, "values": {"electron_mass_mₑ": 0.68, "electron_density_of_states_mass_mₑ": 2.3, "effective_density_of_conduction_states_at_300_K_per_cm3": 8.9e+19, "conduction_bottom_at": "near k = (0.48, 0, 0)", "distance_to_the_next_conduction_band_eV": 1.62, "hole_mass_mₑ": 0.74, "hole_density_of_states_mass_mₑ": 3.4, "effective_density_of_valence_states_at_300_K_per_cm3": 1.6e+20, "valence_top_at": "W", "distance_to_the_next_valence_band_eV": 0.26}, "ground_state": {"method": "r²SCAN", "program": "dft", "energy_above_hull_meV_per_atom": 0, "magnetic_order": "none"}, "run_times": {"this_property": ["r²SCAN single point with band energies, 7 runs (3 atoms, 6×6×6 k-mesh): from 5 s (bands at 56 k-points) to 8 s (bands at 320 k-points) on 4 vCPUs (Intel Xeon), summing to 43 s.", "BoltzTraP2, band interpolation and Boltzmann transport (3 atoms, 3 bands, 569 irreducible k-points): 71 s on 4 vCPUs (AMD EPYC).", "Together these used 7.6 vCPU-minutes."]}}